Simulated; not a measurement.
{"formula": "MgIrGe", "space_group": "Pnma", "property": "Mössbauer parameters", "of": {"nucleus": "193Ir"}, "method": {"name": "r²SCAN", "program": "dft", "known_error": "These runs use's own PAW data, which differ from the ground state's."}, "notes": ["Spin–orbit coupling is left out, which can move the gradients at and beside Ir. In our tests it moved some heavy elements' by next to nothing, and Bi's in Bi₂Se₃ by over half."], "structure": {"cell": {"a": 6.629, "b": 4.115, "c": 7.181}, "sites": [["Mg", "4c", 0.0156, 0.25, 0.1685], ["Ir", "4c", 0.1594, 0.25, 0.541], ["Ge", "4c", 0.2922, 0.25, 0.8631]], "relaxed_in": "r²SCAN", "starting_structure": "a calculated one, made by putting other elements into a structure from the Materials Project or the Crystallography Open Database and relaxing it with the learned potential PET-OMat"}, "values": {"sites": {"Ir": {"isomer_shift_mm_per_s": -0.1, "quadrupole_splitting_mm_per_s": 1.28, "Vzz_1e21_V_per_m2": 7.74, "asymmetry": 0.66, "Vzz_axis": "along b"}}}, "ground_state": {"method": "r²SCAN", "program": "dft", "energy_above_hull_meV_per_atom": 0, "magnetic_order": "none"}, "notes_on_the_results": {"notes": ["The parameters are for atoms at rest. Velocities are for the γ ray of 73 keV. The splitting has the sign of eQVzz, for the ground level's tabulated quadrupole moment Q of +751 mb (Stone, IAEA, INDC(NDS)-0833, 2021).", "By Löwdin's projections in the DFT code, Ir's d orbitals hold 8.30 electrons, and dxy + dx²−y² − (dxz + dyz)/2 − dz² is +0.06, with z along the axis of Vzz. These counts move charge from anions to cations, so they compare only between sites with like neighbours, and to about 0.03 electron. A positive imbalance makes Vzz more positive, but uneven p orbitals, which aren't counted, often outweigh it.", "The isomer shift is against Ir metal, from the density at the nucleus by a straight line that is fitted to the measured shifts of 7 sites. So few sites make the known error itself unsure, and five of them are complex ions, which we calculated in salts of our own choice."]}, "run_times": {"this_property": ["r²SCAN single point with electric field gradients (12 atoms, 924 k-points): 2.7 min on 4 vCPUs (Intel Xeon).", "r²SCAN single point with electric field gradients on a coarser k-mesh as a check (12 atoms, 450 k-points): 29 s on 4 vCPUs (Intel Xeon).", "r²SCAN single point (12 atoms, 450 k-points): 45 s on 4 vCPUs (AMD EPYC).", "Together these used 16 vCPU-minutes."]}}